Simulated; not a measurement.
{"formula": "Ca2Pt4Ga3Al", "space_group": "P-4m2", "property": "surface energy and work function", "of": {"face": "(1 0 1)", "terminations": ["2 Ca, with PtAl at 0.96 Å beneath it as cut", "PtGa, with PtGa at 0.52 Å and PtGa at 1.41 Å beneath it as cut"]}, "method": {"name": "r²SCAN on a slab", "program": "dft", "known_error": "In our r²SCAN tests, work functions were 0.2 eV too low on average and up to 0.7 (37 faces of 16 crystals), and five elements' mean surface energies within 21% of measurement; compounds' are untested."}, "notes": ["The surface stress is rough: in our test on one face of a metal, it went from 0.8 to 1.9 N/m with the mesh and the thickness.", "The cut breaks 16.7 Ca–Pt (3.18 to 3.39 Å), 14.6 Ca–Ga (3.17 to 3.43 Å), 6.3 Pt–Ga (2.53 Å), 4.2 Ga–Al (2.92 Å), 4.2 Pt–Pt (2.92 Å), 2.1 Ca–Al (3.43 Å) and 2.1 Pt–Al (2.53 Å) bonds per nm², for the two new faces together.", "The slab's two sides differ, so its energy and stress are their means, and any pair of numbers is in the order of the terminations.", "The slab is bare and stoichiometric. A learned potential (PET-OMat) chose its cut and starting positions, from which r²SCAN relaxed it, with its middle held. A reconstruction may have been missed, and no other thickness was tried.", "The values leave out spin–orbit coupling."], "structure": {"cell": {"a": 4.124, "c": 10.874}, "sites": [["Ca", "2g", 0, 0.5, 0.248], ["Pt", "1a", 0, 0, 0], ["Pt", "1b", 0.5, 0.5, 0], ["Pt", "2g", 0, 0.5, 0.6354], ["Ga", "1c", 0.5, 0.5, 0.5], ["Ga", "2g", 0, 0.5, 0.8658], ["Al", "1d", 0, 0, 0.5]], "relaxed_in": "r²SCAN", "starting_structure": "a calculated one from the Alexandria database", "slab": {"atoms": 30, "thickness_A": 11.6, "surface_cell": {"a": 4.12, "b": 11.63, "gamma": 90.0}}}, "values": {"mean_surface_energy_J_per_m2": 1.24, "work_function_eV": [2.57, 4.62], "mean_tensile_surface_stress_averaged_over_directions_N_per_m": 0.6, "outer_atoms_move_out_from_slab_middle_A": [{"Ca": -0.23}, {"Pt": -0.48, "Ga": -0.06}]}, "ground_state": {"method": "r²SCAN", "program": "dft", "energy_above_hull_meV_per_atom": 0, "magnetic_order": "none"}, "notes_on_the_results": {"notes": ["Another cut of this face gives 1.26 J/m², as the mean of its two sides."]}, "run_times": {"this_property": ["The learned potential PET-OMat, first guess at the structure, which DFT may not use (10 atoms): 13 s on 4 vCPUs (AMD EPYC).", "The learned potential PET-OMat, screening and relaxations of candidate slabs, 4 runs (at most 112 atoms): from 24 s (1 face) to 4.7 min (13 faces) on 16 vCPUs, summing to 6.3 min.", "r²SCAN relaxation in a fixed cell, 4 runs (cell with vacuum): from 10 s (10 atoms, 81 k-points, 4 steps) to 2.1 min (30 atoms, 36 k-points, 6 steps) on 16 vCPUs, summing to 5.2 min.", "r²SCAN single point (10 atoms, 196 k-points, cell with vacuum): 2.1 min on 4 vCPUs (Intel Xeon).", "r²SCAN single point, 6 runs: from 36 s (10 atoms, 1,176 k-points) to 3.0 min (30 atoms, 70 k-points, cell with vacuum) on 16 vCPUs (Intel Xeon), summing to 8.9 min.", "Together these used 5.6 vCPU-hours.", "These runs were for 4 cuts of its faces together."]}}